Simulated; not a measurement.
{"formula": "NbPd2Au2", "space_group": "C2/m", "property": "Mössbauer parameters", "of": {"nucleus": "197Au"}, "method": {"name": "r²SCAN", "program": "dft", "known_error": "Those of linear gold(I) were 11 to 38% too small, and those of square-planar gold(III) up to 1.9 mm/s off, most of all where the measured one is near zero."}, "notes": ["Spin–orbit coupling is left out, which can move the gradients at and beside Au. In our tests it moved some heavy elements' by next to nothing, and Bi's in Bi₂Se₃ by over half.", "The line was fitted to shifts from −1.47 to +2.45 mm/s, so one outside that range may be further off."], "structure": {"cell": {"a": 8.929, "b": 3.947, "c": 6.363, "beta": 133.86}, "sites": [["Nb", "2a", 0, 0, 0], ["Pd", "4i", 0.3963, 0, 0.1873], ["Au", "4i", 0.2017, 0, 0.6025]], "relaxed_in": "r²SCAN", "starting_structure": "a guess, made by putting other elements into another crystal's structure, and relaxing or resizing it with learned potentials"}, "values": {"sites": {"Au": {"isomer_shift_mm_per_s": null, "quadrupole_splitting_mm_per_s": -0.7, "Vzz_1e21_V_per_m2": -6.02, "asymmetry": 0.8, "Vzz_axis": "at 47° to its shortest bond (to Au)"}}}, "ground_state": {"method": "r²SCAN", "program": "dft", "energy_above_hull_meV_per_atom": 0, "magnetic_order": "none"}, "notes_on_the_results": {"notes": ["The parameters are for atoms at rest. Velocities are for the γ ray of 77.3 keV. The splitting has the sign of eQVzz, for the ground level's tabulated quadrupole moment Q of +547 mb (Stone, IAEA, INDC(NDS)-0833, 2021).", "At Au the isomer shift comes out as +2.59 mm/s.", "By Löwdin's projections in the DFT code, Au's d orbitals hold 9.60 electrons, and dxy + dx²−y² − (dxz + dyz)/2 − dz² is −0.05, with z along the axis of Vzz. These counts move charge from anions to cations, so they compare only between sites with like neighbours, and to about 0.03 electron. A positive imbalance makes Vzz more positive, but uneven p orbitals, which aren't counted, often outweigh it.", "The isomer shift is against a source in Pt, from the density at the nucleus by a straight line that is fitted to the measured shifts of 12 sites. It misses those by nearly a fifth of their range, so the shift isn't given as a value."]}, "run_times": {"this_property": ["r²SCAN single point with electric field gradients (5 atoms, 4,860 k-points): 25 s on 16 vCPUs (Intel Xeon).", "r²SCAN single point with electric field gradients on a coarser k-mesh as a check (5 atoms, 2,592 k-points): 60 s on 4 vCPUs (Intel Xeon).", "r²SCAN single point (5 atoms, 1,215 k-points): 40 s on 4 vCPUs (AMD EPYC).", "Together these used 13 vCPU-minutes."]}}